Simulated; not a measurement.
{"formula": "Rb3TcO3", "space_group": "Cmcm", "property": "effective masses", "method": {"name": "r²SCAN without spin–orbit coupling or phonons, as the bare bands' conductivity masses, averaged over each edge's carriers at 300 K", "program": "The DFT code and BoltzTraP2 26.3.1"}, "notes": ["A carrier's mass is the harmonic mean over directions.", "The distance to the next band is the least at one k-point, among the states within 0.1 eV of the edge.", "The moments are held in their order, which a real crystal may have lost at 300 K. Another order, even of nearly the same energy, can halve or double a heavy mass.", "Values are capped at 50 mₑ. A heavier mass is only rough, and the interpolation's noise can make it far too light.", "Coordinates of k are in the reciprocal axes of the conventional cell.", "The remaining notes are on the crystal's structure and ground state.", "r²SCAN can choose the wrong magnetic order, or give one to a crystal that really has none."], "caution": "Some of these results are doubtful; see the notes after them.", "structure": {"cell": {"a": 9.413, "b": 11.673, "c": 5.889}, "sites": [["Rb", "4c", 0, 0.1071, 0.25], ["Rb", "8g", 0.1995, 0.3879, 0.25], ["Tc", "4c", 0, 0.705, 0.25], ["O", "4c", 0, 0.8627, 0.25], ["O", "8g", 0.1714, 0.6307, 0.25]], "relaxed_in": "r²SCAN", "starting_structure": "a calculated one from the Alexandria database"}, "values": {"electron_mass_mₑ": 47, "electron_masses_by_direction_mₑ": {"along b": 39, "along a": 43, "along c": "over 50"}, "electron_density_of_states_mass_mₑ": 23, "effective_density_of_conduction_states_at_300_K_per_cm3": 2.8e+21, "conduction_bottom_at": "zone-boundary point k = (0, 1, 0.5)", "distance_to_the_next_conduction_band_of_its_spin_eV": 0.11, "hole_mass_mₑ": 25, "hole_masses_by_direction_mₑ": {"along c": 9.6, "along a": "over 50", "along b": "over 50"}, "hole_density_of_states_mass_mₑ": 16, "effective_density_of_valence_states_at_300_K_per_cm3": 1.6e+21, "valence_top_at": "zone-boundary point k = (0.5, 0.5, 0)", "distance_to_the_next_valence_band_of_its_spin_eV": 0.16}, "ground_state": {"method": "r²SCAN", "program": "dft", "energy_above_hull_meV_per_atom": 0, "magnetic_order": "antiferromagnetic"}, "notes_on_the_results": {"notes": ["The conduction band comes within 0.02 eV of its bottom at the zone-boundary point k = (0.5, 0.5, 0) too.", "Electrons, whose edge lies at the zone-boundary point k = (0, 1, 0.5): 38.8 mₑ along b, 43.4 along a and 65 along c, with a harmonic mean of 46.7. Their band comes within 0.02 eV of that edge at the zone-boundary point k = (0.5, 0.5, 0), where the gap counts as direct. Their density-of-states mass, with all bands and valleys, is 23.1 mₑ. At the edge's own wavevector, the next band of its spin lies 0.19 eV higher. Among the states within 0.1 eV of the edge, that vertical distance falls to about 0.11 eV.", "The valence band comes within 0.02 eV of its top at the zone-boundary point k = (0.5, 0.5, 0) too.", "Holes, whose edge lies at the zone-boundary point k = (0.5, 0.5, 0): 9.60 mₑ along c, 60 along a and 2300 along b, with a harmonic mean of 24.8. Their band comes within 0.02 eV of that edge at the zone-boundary point k = (0.5, 0.5, 0), where the gap counts as direct. Their density-of-states mass, with all bands and valleys, is 16.3 mₑ. At the edge's own wavevector, the next band of its spin lies 0.22 eV lower. Among the states within 0.1 eV of the edge, that vertical distance falls to about 0.16 eV.", "HSE06 puts the conduction bottom at Γ, so the electrons' masses may differ from these.", "The gap of these bands, 1.84 eV, is well under HSE06's, 3.07, so their edges may be other states than the real ones, or have other shapes.", "The remaining notes are on the crystal's structure and ground state.", "The crystal's relaxation began in space group P2_1/m with 14 atoms in the primitive cell, and ended within 0.03 Å of the higher symmetry of space group Cmcm.", "Without a U, the gap in r²SCAN of a compound with moments on an open d shell can be several times too narrow."], "on_the_method": {"known_error": "We have no test on magnets or on bands as narrow as its electrons' and holes', whose masses depend strongly on the functional, and whose real carriers often hop as small polarons."}}, "run_times": {"this_property": ["r²SCAN single point with band energies, 6 runs (14 atoms, 120 k-points, spin-polarised): from 10 s (bands at 1 k-point) to 90 s (bands at 214 k-points) on 16 vCPUs, summing to 4.8 min.", "BoltzTraP2, band interpolation and Boltzmann transport (14 atoms, 12 bands, 259 irreducible k-points): 4 s on 4 vCPUs (AMD EPYC).", "Together these used 78 vCPU-minutes."]}}